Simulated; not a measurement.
{"molecule": "[AlH3]2", "what": "The cross section and rate for the ionisation of aluminium trihydride dimer by electrons, with its polarisability, in the gas", "formula": "H6Al2", "about": "Each species is calculated as one molecule in vacuum, in its lowest form found. Molecules are chosen to fill series, and some have never been made.", "series": ["The ions of the dimer of MH3, in the gas", "The ions of the dimer of AlX3, in the gas"], "method": {"structure": "The lowest form found of the neutral, a singlet, from starts that the learned potential OrbMol-v2 proposed. It was relaxed in ωB97X-D3(BJ), in PySCF.", "cross_section": "The binary-encounter-Bethe (BEB) model of Kim and Rudd (Phys. Rev. A 50, 3954), a formula with no fitted constant, on the binding and kinetic energies of Hartree–Fock orbitals from PySCF 2.15.1. Those are in def2-TZVP. The level with the largest share (98%) of the orbital that ωB97X-D3(BJ)'s ion lacks is moved to ωB97M-V's vertical ionisation energy, as is any that lies above that, and the others keep Hartree–Fock's energies, which are often too deep. The rates depend strongly on those levels, so they're rougher than the peak. It's the total over all the ions that a collision gives, but leaves out excitation followed by autoionisation. Orbitals of like energies are listed together. Atoms beyond Ne have that basis uncontracted, and SBKJC core potentials, after Huo and Kim (Chem. Phys. Lett. 319, 576). Ionisation from those cores is left out.", "on_G₀W₀'s_levels": "The same sum, on ωB97X-D3(BJ)'s orbitals in that basis, with their binding energies from PySCF's G₀W₀ (density-fitted, by analytic continuation), and with no level moved. Each estimates a band of the photoelectron spectrum, without spin–orbit coupling, though beyond about 20 eV a real band often breaks up into satellites. Levels that DFT puts deeper than 40 eV only keep DFT's energies, and are marked so. A level's make-up is Löwdin's, in the free atoms' orbitals.", "dipole_and_polarisability": "ωB97M-V without its VV10 term, in PySCF, with all electrons in x2c-TZVPPall and diffuse functions. The polarisability is the electronic part alone, from the dipole in small static fields."}, "checks_against_measurements": ["On 13 measured peak cross sections of main-group molecules (etchants, CO2 and halides of Si, Ga, Ge and Sn), BEB on Hartree–Fock's levels is off by a mean of 1.54 Å² (20.6%), and it misses the limits that were set beforehand (20% in values, 50% in their differences, and 85% of those with the right sign). Its mean signed error is -9.8%, and its largest is 3.71 Å². Its differences between related molecules are 38% off, and 10 of the 11 that are clearly not zero have the right sign. On those 13, BEB on G₀W₀'s levels is off by 22.7%, and misses the limits too. On 7 more (alcohols, oxides of nitrogen and C2H2), which are too few to judge, the two are off by 12.5% and 20.6%, or 16.1% and 19.5% with a rough value for SiMe4.", "The rates, and the cross sections away from the peak, aren't checked.", "On 240 measured photoelectron bands up to 20 eV, of 50 small closed-shell molecules with no metal (matched in order), G₀W₀ is off by a mean of 0.24 eV (1.6%) and at most 1.0 eV, which passes the limit of 3% that was set beforehand. On 58 measured first bands of closed shells, many with heavy atoms, G₀W₀ is off by a mean of 0.15 eV (1.3%) and at most 0.5 eV, which passes the limit of 3% that was set beforehand. Radicals' aren't checked.", "On 16 measured polarisabilities (of hydrides, halides, three metallocenes and OsO4), ωB97M-V is off by a mean of 0.31 Å³ (3.6%), which passes the limit of 6% that was set beforehand, as do its trends. It had no case like this one, so this counts as unchecked."], "vertical_ionisation_energy_eV": {"ωB97M-V": 11.11, "PBE0-D3(BJ)": 10.6, "r²SCAN-D4": 10.33, "B2GP-PLYP-D3(BJ)": 11.03, "CCSD(T)": 11.29}, "Hartree–Fock_orbitals_[binding_eV,kinetic_eV,electrons]": [[11.8, 13.1, 2, "moved to the ionisation energy"], [12.2, 12.0, 2], [12.5, 13.0, 2], [13.3, 13.5, 2], [14.5, 9.6, 2], [18.8, 7.7, 2]], "BEB_cross_section_Å²": {"12 eV": 0.138, "15 eV": 1.43, "20 eV": 3.87, "30 eV": 6.81, "50 eV": 8.39, "70 eV": 8.31, "100 eV": 7.6, "200 eV": 5.5, "500 eV": 3.0, "1000 eV": 1.76}, "its_peak": {"eV": 56, "Å²": 8.44}, "BEB_rate_coefficient_for_Maxwellian_electrons_m³_per_s": {"kT = 2 eV": {"value": 1.8e-16, "with_the_methods'_highest_and_lowest_ionisation_energies": [1.8e-16, 2.4e-16]}, "kT = 3 eV": {"value": 1.8e-15, "with_the_methods'_highest_and_lowest_ionisation_energies": [1.8e-15, 2.1e-15]}, "kT = 5 eV": {"value": 1.3e-14, "with_the_methods'_highest_and_lowest_ionisation_energies": [1.3e-14, 1.4e-14]}, "kT = 10 eV": {"value": 6.7e-14, "with_the_methods'_highest_and_lowest_ionisation_energies": [6.6e-14, 7.1e-14]}}, "on_G₀W₀'s_levels": {"G₀W₀_levels_[binding_eV,kinetic_eV,electrons,make-up]": [[11.5, 13.3, 2, "68% H 1s, 30% Al 3p"], [11.9, 12.0, 2, "61% H 1s, 36% Al 3p"], [12.2, 13.1, 2, "68% H 1s, 21% Al 3p"], [12.8, 13.5, 2, "72% H 1s, 26% Al 3p"], [14.0, 9.5, 2, "52% H 1s, 34% Al 3s"], [17.6, 7.5, 2, "47% H 1s, 39% Al 3s"]], "BEB_cross_section_Å²": {"12 eV": 0.0848, "15 eV": 1.58, "20 eV": 4.18, "30 eV": 7.19, "50 eV": 8.76, "70 eV": 8.63, "100 eV": 7.88, "200 eV": 5.68, "500 eV": 3.09, "1000 eV": 1.81}, "its_peak": {"eV": 56, "Å²": 8.8}, "BEB_rate_coefficient_for_Maxwellian_electrons_m³_per_s": {"kT = 2 eV": 2e-16, "kT = 3 eV": 1.9e-15, "kT = 5 eV": 1.4e-14, "kT = 10 eV": 7.1e-14}, "agreement": "Its first level, at 11.48 eV, is 3% above ωB97M-V's vertical ionisation energy. Its peak is 4% above that on Hartree–Fock's levels, and its rate at kT = 3 eV is 7% above theirs."}, "in_ωB97M-V": {"dipole_moment_D": 0.01, "mean_polarisability_Å³": 9.15}, "atoms_in_ωB97X-D3(BJ)_Å": "Al 0.000 0.000 0.000; H 1.414 -0.499 0.477; H -0.674 -0.205 -1.407; H -1.167 -0.332 1.241; Al -1.393 1.317 1.731; H -2.805 1.810 1.241; H -0.218 1.648 0.498; H -0.730 1.529 3.143", "run_times": ["ωB97X-D3(BJ) relaxations of a neutral species, with its vibrations, and its single points in four functionals and with spin–orbit coupling, and its ions at that structure, its Hartree–Fock orbitals and its dipole in small fields, in PySCF (8 atoms): 95 s on 4 vCPUs (AMD EPYC).", "ωB97X-D3(BJ) single points of a neutral and its cation, with the neutral's Hartree–Fock orbitals and G0W0 levels, in PySCF (8 atoms): 16 s on 4 vCPUs (Intel Xeon)."]}